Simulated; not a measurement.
{"formula": "Sc3MnC4", "space_group": "Immm", "property": "Bader charges", "method": {"name": "r²SCAN, with Bader's analysis of the density", "program": "our DFT code", "known_error": "In our tests on over 100 crystals, our DFT code's and VASP's mean charges of an element differed by 0.01 e in the median, and by about 0.3 e at most, in perchlorates, where our DFT code's match a calculation with all the electrons."}, "notes": ["A Bader charge is not an oxidation state: in a salt it's usually smaller, and in an alloy it also counts how the atoms share the space.", "Our own script averages the atoms' charges, and gives any maximum of the density on a bond between two like atoms of a non-metal or metalloid to those atoms.", "Electrons between the atoms, as in an electride, count as an atom's unless the density has a maximum there.", "The remaining notes are on the crystal's structure and ground state.", "r²SCAN can give a metal moments that are too large, or that the real one lacks, and can choose the wrong order."], "values": {"mean_charges_e": {"Sc": 1.65, "Mn": 0.51, "C": -1.37}, "mean_basin_volumes_Å3": {"Sc": 9.6, "Mn": 12.1, "C": 12.6}}, "structure": {"cell": {"a": 3.437, "b": 4.413, "c": 12.042}, "sites": [["Sc", "2a", 0, 0, 0], ["Sc", "4j", 0.5, 0, 0.3096], ["Mn", "2c", 0.5, 0.5, 0], ["C", "8l", 0, 0.3346, 0.3749]], "relaxed_in": "r²SCAN", "starting_structure": "a calculated one, made by putting other elements into a structure from the Materials Project or the Crystallography Open Database and relaxing it with the learned potential PET-OMat"}, "ground_state": {"method": "r²SCAN", "program": "our DFT code", "energy_above_hull_meV_per_atom": 0, "magnetic_order": "antiferromagnetic"}, "run_times": {"this_property": ["Our DFT code, r²SCAN single point with Bader charges (16 atoms, 480 k-points, spin-polarised): 54 s on 16 vCPUs (AMD EPYC)."]}}